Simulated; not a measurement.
{"formula": "Ti4SbAs2P", "space_group": "P-3m1", "property": "magnetic ground state among collinear orders", "method": {"name": "r²SCAN", "program": "dft", "known_error": "On metals with no moment on V to Ni or in an f shell in our tests, it told rightly whether a magnet has a net moment or is an antiferromagnet in 4 of 7, gave moments to 7 of 18 that have no magnetic order, and made weak magnets' moments several times too large. Its competing phases and elements may have used any of our builds. Put on one zero, their energies agreed within 0.13 meV per atom in nine of ten, but about one magnetic run in fifty ended in another state."}, "notes": ["The moments are spins alone, and a site's is that within a sphere whose radius is about 0.4 of its atom's shortest bond.", "A label such as Ti1 counts that element's sites, in the structure's order.", "The values with spin–orbit coupling rest on a further run, with no atom moved and the spins started along c. All the others leave it out."], "caution": "Some of these results are doubtful; see the notes after them.", "structure": {"cell": {"a": 3.636, "c": 12.542}, "sites": [["Ti", "2d", "1/3", "2/3", 0.1447], ["Ti", "2d", "1/3", "2/3", 0.3974], ["Sb", "1a", 0, 0, 0], ["As", "2d", "1/3", "2/3", 0.7338], ["P", "1b", 0, 0, 0.5]], "relaxed_in": "r²SCAN", "starting_structure": "a calculated one from the Open Quantum Materials Database"}, "values": {"magnetic_order": "antiferromagnetic", "kind_of_order_is_decided_in_this_method": true, "net_moment_μB_per_formula_unit": 0.0, "site_moments_μB": {"Ti1": [0.52, -0.52], "Ti2": [0.09, -0.09]}, "with_spin_orbit": {"sizes_of_spin_moments_μB": {"Ti": {"from": 0.11, "to": 0.57}}}, "without_it_on_the_same_k_points": {"sizes_of_spin_moments_μB": {"Ti": {"from": 0.11, "to": 0.56}}}, "list_of_orders": [{"order": "the ground state's order (spins opposed in none of the Ti1–Ti1 pairs at 3.63 Å, all at 4.20 Å and none at 9.16 Å)", "energy_meV_per_magnetic_atom": -5.5}, {"order": "spins opposed in none of the Ti1–Ti1 pairs at 3.63 Å, all at 4.20 Å and all at 9.16 Å", "energy_meV_per_magnetic_atom": -4.3}, {"order": "spins opposed in none of the Ti1–Ti1 pairs at 3.63 Å, none at 4.20 Å and all at 9.16 Å (0.3 μB on Ti)", "energy_meV_per_magnetic_atom": -0.2}, {"order": "parallel spins (0.2 μB on Ti)", "energy_meV_per_magnetic_atom": 0}]}, "ground_state": {"method": "r²SCAN", "program": "dft", "energy_above_hull_meV_per_atom": 93}, "notes_on_the_results": {"notes": ["By their coarse meshes of k-points, the list's energies can be several meV off.", "Spins are parallel out to 3.64 Å, and opposed in all of the Ti1–Ti1 pairs at 4.19 Å and in all at 5.55 Å. The spins form (001) layers 3.6 to 8.9 Å apart, two up and two down. DFT often gives a metal weak moments that the real one lacks, so this one's may not be real.", "This is the lowest state found from nine collinear starts. The list's distances and energies, per magnetic atom, are from rougher runs with fewer k-points, on the structure relaxed from parallel spins. With the two compared states relaxed and with the full k-points, this state lies 5.9 meV per magnetic atom below parallel spins. The list leaves out further states, from +2.5 up. The atoms that count as magnetic here are half of the Ti."]}}